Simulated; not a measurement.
{"material": "amorphous Sc₀.₉Nd₀.₁O₁.₅ on GaN", "family": "amorphous insulators on GaN and silicon carbide", "design": {"channel": "GaN", "host": "Sc", "guest": "Nd", "share": 0.1, "nitrogen": 0}, "what": "one periodic stack of amorphous Sc₀.₉Nd₀.₁O₁.₅ and GaN(0001), with two interfaces", "formula": "Ga120Nd4Sc40H18N120O75", "method": "Quenched from the melt with the learned potential PET-MAD, and partly relaxed in r²SCAN (our DFT code) with the channel's inner planes held. The barriers use this stack's line-up, HSE06 edges for the channel, and dielectric-dependent PBE0 edges for the vibrating glass. The channel is two mirrored halves, whose backs are capped with hydrogen and face each other across a gap.", "check_against_measurements": {"summary": "Barriers for holes were compared with 18 photoemission values from three groups, mostly of simple oxides on GaN. A change of insulator within one group's values was 0.63 eV off, against 1.03 eV for predicting no change, but among the metal oxides alone it was hardly better than predicting no change. Barriers for electrons failed the same check (1.6 eV off, no better than no change), and oxynitrides, the interface's own dipole and the other properties are unchecked.", "properties": {"barrier for holes": {"bar": "missed, with an error in a change of 0.63 eV, where 0.5 was allowed and predicting no change gives 1.03", "least_change_taken_as_resolved": "0.65 eV"}}, "failed": {"barrier for electrons": "an error in a change of 1.63 eV, against a bar of 0.50 and 1.60 for predicting no change"}}, "known_limit": "Against 12 measured cases on GaN and SiC, ten of this method's conduction edges were within about 0.8 eV, as often high as low. MgO's was about 3 eV too low, and that of an oxide of Al and Ti 1.5 eV too high. So a change in the barrier for electrons between insulators was no better than predicting none. Where our DFT code holds a lanthanide's 4f shell in the core, it uses pslibrary's PAW files with an added f projector. That projector was set by agreement with VASP, so a repeat in VASP isn't wholly independent.", "caveats": ["The learned potential treated Nd as La. DFT has Nd with its 4f shell in the core, so the edges leave out any 4f levels.", "By our own rule, a cell is partly crystallised if its cations' strongest Bragg peak is over half a perfect crystal's. Glassy ones have 0.15 to 0.4 of it, and some lie between.", "The hybrid's gaps of these glasses can miss those of real films by about 2 eV either way. Silica's is 9.9 eV against a measured 8.9 (Afanas'ev and Stesmans, 2000), and MgO's barriers on GaN are 2.3 eV for holes and 0.1 for electrons, against a measured 1.2 and 2.8 (Supardan and colleagues, 2019)."], "quench_ps": 13.8, "partly_crystallised": false, "strongest_bragg_peak_of_the_cations": 0.294, "barriers_ev": {"electrons": 2.12, "holes": 0.558}, "r2scan_gap_at_one_k_point_ev": 2.147, "largest_force_left_ev_angstrom": 0.087, "structure_from_learned_potential": {"lattice_angstrom": [[9.567, 5.524, 0.0], [-9.567, 5.524, 0.0], [0.0, 0.0, 46.768]], "sites_fractional": [["Ga", 0.9985, 0.5045, 0.6012], ["Ga", 0.1653, 0.8368, 0.5997], ["Ga", 0.0022, 0.0056, 0.5997], ["Ga", 0.17, 0.3397, 0.6005], ["Ga", 0.3305, 0.6696, 0.6003], ["Ga", 0.3313, 0.1698, 0.6001], ["Ga", 0.4985, 0.5049, 0.6003], ["Ga", 0.6633, 0.8357, 0.6012], ["Ga", 0.4961, 0.0023, 0.6022], ["Ga", 0.6648, 0.3364, 0.6008], ["Ga", 0.8305, 0.6669, 0.5988], ["Ga", 0.8342, 0.1687, 0.5918], ["N", 0.1637, 0.6687, 0.586], ["N", 0.3331, 0.0041, 0.5862], ["N", 0.1664, 0.1714, 0.586], ["N", 0.3331, 0.5048, 0.5857], ["N", 0.4984, 0.8381, 0.5874], ["N", 0.4992, 0.3362, 0.5867], ["N", 0.6643, 0.6698, 0.5861], ["N", 0.8331, 0.0012, 0.5855], ["N", 0.6654, 0.1687, 0.587], ["N", 0.8308, 0.4997, 0.5861], ["N", 0.9984, 0.8365, 0.5862], ["N", 0.001, 0.3382, 0.5866], ["Ga", 0.1666, 0.6671, 0.5446], ["Ga", 0.3332, 0.0005, 0.5447], ["Ga", 0.167, 0.1673, 0.5444], ["Ga", 0.3339, 0.501, 0.5445], ["Ga", 0.4997, 0.8339, 0.5452], ["Ga", 0.4997, 0.3339, 0.5448], ["Ga", 0.6659, 0.6667, 0.5446], ["Ga", 0.8332, 0.9978, 0.5435], ["Ga", 0.6639, 0.1667, 0.544], ["Ga", 0.8332, 0.4998, 0.5446], ["Ga", 0.0001, 0.8335, 0.5444], ["Ga", 0.0027, 0.3364, 0.5438], ["N", 0.0, 0.5, 0.5307], ["N", 0.1667, 0.8333, 0.5307], ["N", 0.0, 0.0, 0.5307], ["N", 0.1667, 0.3333, 0.5307], ["N", 0.3333, 0.6667, 0.5307], ["N", 0.3333, 0.1667, 0.5307], ["N", 0.5, 0.5, 0.5307], ["N", 0.6667, 0.8333, 0.5307], ["N", 0.5, 0.0, 0.5307], ["N", 0.6667, 0.3333, 0.5307], ["N", 0.8333, 0.6667, 0.5307], ["N", 0.8333, 0.1667, 0.5307], ["Ga", 0.0, 0.5, 0.4889], ["Ga", 0.1667, 0.8333, 0.4889], ["Ga", 0.0, 0.0, 0.4889], ["Ga", 0.1667, 0.3333, 0.4889], ["Ga", 0.3333, 0.6667, 0.4889], ["Ga", 0.3333, 0.1667, 0.4889], ["Ga", 0.5, 0.5, 0.4889], ["Ga", 0.6667, 0.8333, 0.4889], ["Ga", 0.5, 0.0, 0.4889], ["Ga", 0.6667, 0.3333, 0.4889], ["Ga", 0.8333, 0.6667, 0.4889], ["Ga", 0.8333, 0.1667, 0.4889], ["N", 0.1667, 0.6667, 0.4752], ["N", 0.3333, 1.0, 0.4752], ["N", 0.1667, 0.1667, 0.4752], ["N", 0.3333, 0.5, 0.4752], ["N", 0.5, 0.8333, 0.4752], ["N", 0.5, 0.3333, 0.4752], ["N", 0.6667, 0.6667, 0.4752], ["N", 0.8333, 1.0, 0.4752], ["N", 0.6667, 0.1667, 0.4752], ["N", 0.8333, 0.5, 0.4752], ["N", 0.0, 0.8333, 0.4752], ["N", 1.0, 0.3333, 0.4752], ["Ga", 0.1667, 0.6667, 0.4333], ["Ga", 0.3333, 1.0, 0.4333], ["Ga", 0.1667, 0.1667, 0.4333], ["Ga", 0.3333, 0.5, 0.4333], ["Ga", 0.5, 0.8333, 0.4333], ["Ga", 0.5, 0.3333, 0.4333], ["Ga", 0.6667, 0.6667, 0.4333], ["Ga", 0.8333, 1.0, 0.4333], ["Ga", 0.6667, 0.1667, 0.4333], ["Ga", 0.8333, 0.5, 0.4333], ["Ga", 0.0, 0.8333, 0.4333], ["Ga", 1.0, 0.3333, 0.4333], ["N", 0.0, 0.5, 0.4196], ["N", 0.1667, 0.8333, 0.4196], ["N", 0.0, 0.0, 0.4196], ["N", 0.1667, 0.3333, 0.4196], ["N", 0.3333, 0.6667, 0.4196], ["N", 0.3333, 0.1667, 0.4196], ["N", 0.5, 0.5, 0.4196], ["N", 0.6667, 0.8333, 0.4196], ["N", 0.5, 0.0, 0.4196], ["N", 0.6667, 0.3333, 0.4196], ["N", 0.8333, 0.6667, 0.4196], ["N", 0.8333, 0.1667, 0.4196], ["Ga", 0.0, 0.5, 0.3778], ["Ga", 0.1667, 0.8333, 0.3778], ["Ga", 0.0, 0.0, 0.3778], ["Ga", 0.1667, 0.3333, 0.3778], ["Ga", 0.3333, 0.6667, 0.3778], ["Ga", 0.3333, 0.1667, 0.3778], ["Ga", 0.5, 0.5, 0.3778], ["Ga", 0.6667, 0.8333, 0.3778], ["Ga", 0.5, 0.0, 0.3778], ["Ga", 0.6667, 0.3333, 0.3778], ["Ga", 0.8333, 0.6667, 0.3778], ["Ga", 0.8333, 0.1667, 0.3778], ["N", 0.1667, 0.6667, 0.3641], ["N", 0.3333, 1.0, 0.3641], ["N", 0.1667, 0.1667, 0.3641], ["N", 0.3333, 0.5, 0.3641], ["N", 0.5, 0.8333, 0.3641], ["N", 0.5, 0.3333, 0.3641], ["N", 0.6667, 0.6667, 0.3641], ["N", 0.8333, 1.0, 0.3641], ["N", 0.6667, 0.1667, 0.3641], ["N", 0.8333, 0.5, 0.3641], ["N", 0.0, 0.8333, 0.3641], ["N", 1.0, 0.3333, 0.3641], ["H", 0.3333, 1.0, 0.3423], ["H", 0.1667, 0.1667, 0.3423], ["H", 0.3333, 0.5, 0.3423], ["H", 0.5, 0.8333, 0.3423], ["H", 0.6667, 0.6667, 0.3423], ["H", 0.6667, 0.1667, 0.3423], ["H", 0.8333, 0.5, 0.3423], ["H", 0.0, 0.8333, 0.3423], ["H", 1.0, 0.3333, 0.3423], ["Ga", 0.0046, 0.5017, 0.9999], ["Ga", 0.1682, 0.8361, 0.9974], ["Ga", 0.9969, 0.0057, 0.9996], ["Ga", 0.1712, 0.3313, 0.9992], ["Ga", 0.3289, 0.6633, 0.9978], ["Ga", 0.3446, 0.1743, 0.0002], ["Ga", 0.5054, 0.5062, 0.9991], ["Ga", 0.6732, 0.8437, 0.9991], ["Ga", 0.5015, 0.0015, 0.007], ["Ga", 0.6703, 0.3364, 0.0012], ["Ga", 0.8364, 0.6686, 0.0075], ["Ga", 0.8379, 0.1737, 0.9999], ["N", 0.169, 0.6718, 0.0134], ["N", 0.3336, 0.0009, 0.0136], ["N", 0.1714, 0.1645, 0.0137], ["N", 0.3377, 0.503, 0.013], ["N", 0.4989, 0.8312, 0.0124], ["N", 0.5064, 0.3419, 0.0144], ["N", 0.6705, 0.6742, 0.0135], ["N", 0.8338, 0.0062, 0.0148], ["N", 0.668, 0.1688, 0.0147], ["N", 0.8378, 0.5025, 0.015], ["N", 0.0029, 0.8389, 0.0128], ["N", 0.0067, 0.3366, 0.0138], ["Ga", 0.1673, 0.6675, 0.0549], ["Ga", 0.3315, 1.0, 0.056], ["Ga", 0.1673, 0.1668, 0.0552], ["Ga", 0.3334, 0.5, 0.0549], ["Ga", 0.4993, 0.8307, 0.0556], ["Ga", 0.5004, 0.3346, 0.0557], ["Ga", 0.6652, 0.6672, 0.0561], ["Ga", 0.8337, 0.001, 0.0558], ["Ga", 0.6685, 0.168, 0.0566], ["Ga", 0.8344, 0.499, 0.0567], ["Ga", 0.0027, 0.8363, 0.0558], ["Ga", 0.0016, 0.3338, 0.0553], ["N", 0.0, 0.5, 0.0692], ["N", 0.1667, 0.8333, 0.0692], ["N", 0.0, 0.0, 0.0692], ["N", 0.1667, 0.3333, 0.0692], ["N", 0.3333, 0.6667, 0.0692], ["N", 0.3333, 0.1667, 0.0692], ["N", 0.5, 0.5, 0.0692], ["N", 0.6667, 0.8333, 0.0692], ["N", 0.5, 0.0, 0.0692], ["N", 0.6667, 0.3333, 0.0692], ["N", 0.8333, 0.6667, 0.0692], ["N", 0.8333, 0.1667, 0.0692], ["Ga", 0.0, 0.5, 0.1111], ["Ga", 0.1667, 0.8333, 0.1111], ["Ga", 0.0, 0.0, 0.1111], ["Ga", 0.1667, 0.3333, 0.1111], ["Ga", 0.3333, 0.6667, 0.1111], ["Ga", 0.3333, 0.1667, 0.1111], ["Ga", 0.5, 0.5, 0.1111], ["Ga", 0.6667, 0.8333, 0.1111], ["Ga", 0.5, 0.0, 0.1111], ["Ga", 0.6667, 0.3333, 0.1111], ["Ga", 0.8333, 0.6667, 0.1111], ["Ga", 0.8333, 0.1667, 0.1111], ["N", 0.1667, 0.6667, 0.1248], ["N", 0.3333, 1.0, 0.1248], ["N", 0.1667, 0.1667, 0.1248], ["N", 0.3333, 0.5, 0.1248], ["N", 0.5, 0.8333, 0.1248], ["N", 0.5, 0.3333, 0.1248], ["N", 0.6667, 0.6667, 0.1248], ["N", 0.8333, 1.0, 0.1248], ["N", 0.6667, 0.1667, 0.1248], ["N", 0.8333, 0.5, 0.1248], ["N", 0.0, 0.8333, 0.1248], ["N", 1.0, 0.3333, 0.1248], ["Ga", 0.1667, 0.6667, 0.1666], ["Ga", 0.3333, 1.0, 0.1666], ["Ga", 0.1667, 0.1667, 0.1666], ["Ga", 0.3333, 0.5, 0.1666], ["Ga", 0.5, 0.8333, 0.1666], ["Ga", 0.5, 0.3333, 0.1666], ["Ga", 0.6667, 0.6667, 0.1666], ["Ga", 0.8333, 1.0, 0.1666], ["Ga", 0.6667, 0.1667, 0.1666], ["Ga", 0.8333, 0.5, 0.1666], ["Ga", 0.0, 0.8333, 0.1666], ["Ga", 1.0, 0.3333, 0.1666], ["N", 0.0, 0.5, 0.1803], ["N", 0.1667, 0.8333, 0.1803], ["N", 0.0, 0.0, 0.1803], ["N", 0.1667, 0.3333, 0.1803], ["N", 0.3333, 0.6667, 0.1803], ["N", 0.3333, 0.1667, 0.1803], ["N", 0.5, 0.5, 0.1803], ["N", 0.6667, 0.8333, 0.1803], ["N", 0.5, 0.0, 0.1803], ["N", 0.6667, 0.3333, 0.1803], ["N", 0.8333, 0.6667, 0.1803], ["N", 0.8333, 0.1667, 0.1803], ["Ga", 0.0, 0.5, 0.2221], ["Ga", 0.1667, 0.8333, 0.2221], ["Ga", 0.0, 0.0, 0.2221], ["Ga", 0.1667, 0.3333, 0.2221], ["Ga", 0.3333, 0.6667, 0.2221], ["Ga", 0.3333, 0.1667, 0.2221], ["Ga", 0.5, 0.5, 0.2221], ["Ga", 0.6667, 0.8333, 0.2221], ["Ga", 0.5, 0.0, 0.2221], ["Ga", 0.6667, 0.3333, 0.2221], ["Ga", 0.8333, 0.6667, 0.2221], ["Ga", 0.8333, 0.1667, 0.2221], ["N", 0.1667, 0.6667, 0.2358], ["N", 0.3333, 1.0, 0.2358], ["N", 0.1667, 0.1667, 0.2358], ["N", 0.3333, 0.5, 0.2358], ["N", 0.5, 0.8333, 0.2358], ["N", 0.5, 0.3333, 0.2358], ["N", 0.6667, 0.6667, 0.2358], ["N", 0.8333, 1.0, 0.2358], ["N", 0.6667, 0.1667, 0.2358], ["N", 0.8333, 0.5, 0.2358], ["N", 0.0, 0.8333, 0.2358], ["N", 1.0, 0.3333, 0.2358], ["H", 0.3333, 1.0, 0.2576], ["H", 0.1667, 0.1667, 0.2576], ["H", 0.3333, 0.5, 0.2576], ["H", 0.5, 0.8333, 0.2576], ["H", 0.6667, 0.6667, 0.2576], ["H", 0.6667, 0.1667, 0.2576], ["H", 0.8333, 0.5, 0.2576], ["H", 0.0, 0.8333, 0.2576], ["H", 1.0, 0.3333, 0.2576], ["Sc", 0.4277, 0.4597, 0.8766], ["O", 0.2853, 0.5096, 0.7498], ["Sc", 0.3316, 0.5162, 0.6637], ["Sc", 0.2637, 0.2074, 0.8204], ["O", 0.6062, 0.0212, 0.7986], ["O", 0.798, 0.3456, 0.6907], ["Sc", 0.4877, 0.3459, 0.6619], ["Sc", 0.6491, 0.3665, 0.7251], ["Sc", 0.9016, 0.0398, 0.8098], ["O", 0.1217, 0.1867, 0.7412], ["O", 0.5312, 0.9698, 0.8636], ["O", 0.6849, 0.8918, 0.9031], ["O", 0.4971, 0.0345, 0.6409], ["O", 0.296, 0.854, 0.693], ["Sc", 0.8376, 0.8359, 0.655], ["O", 0.9794, 0.0229, 0.9611], ["Sc", 0.4665, 0.7789, 0.8843], ["O", 0.3728, 0.3372, 0.9141], ["O", 0.3215, 0.3319, 0.6864], ["O", 0.5344, 0.528, 0.9595], ["O", 0.4874, 0.1744, 0.6911], ["O", 0.4602, 0.6459, 0.6965], ["O", 0.3102, 0.6553, 0.6393], ["O", 0.4691, 0.6172, 0.9101], ["O", 0.4456, 0.2009, 0.8214], ["O", 0.255, 0.293, 0.8577], ["Sc", 0.774, 0.6778, 0.771], ["O", 0.7965, 0.5483, 0.7427], ["Sc", 0.3059, 0.4759, 0.9352], ["O", 0.9957, 0.6489, 0.6878], ["O", 0.0008, 0.0124, 0.6394], ["Sc", 0.4811, 0.0337, 0.827], ["O", 0.8035, 0.7257, 0.9095], ["Sc", 0.6039, 0.8487, 0.7771], ["O", 0.6478, 0.4852, 0.6888], ["Sc", 0.0902, 0.5401, 0.8804], ["Sc", 0.6462, 0.7167, 0.9317], ["O", 0.4823, 0.4972, 0.6398], ["Sc", 0.8307, 0.516, 0.6638], ["O", 0.8205, 0.2026, 0.9071], ["Sc", 0.477, 0.0164, 0.7224], ["O", 0.6038, 0.4836, 0.8562], ["O", 0.3865, 0.1852, 0.9618], ["Nd", 0.8356, 0.0295, 0.7154], ["O", 0.8291, 0.1912, 0.9617], ["Nd", 0.0399, 0.7784, 0.8235], ["O", 0.076, 0.0357, 0.818], ["O", 0.8129, 0.8147, 0.6981], ["O", 0.9819, 0.7542, 0.7757], ["Nd", 0.0795, 0.8318, 0.7181], ["O", 0.2981, 0.6353, 0.9588], ["O", 0.6902, 0.8546, 0.6394], ["Sc", 0.282, 0.843, 0.7709], ["Nd", 0.1824, 0.111, 0.9362], ["Sc", 0.735, 0.1276, 0.8691], ["O", 0.7664, 0.8317, 0.8007], ["Sc", 0.9318, 0.4041, 0.8231], ["O", 0.642, 0.033, 0.6981], ["Sc", 0.3165, 0.005, 0.6633], ["O", 0.1993, 0.3128, 0.9613], ["O", 0.6353, 0.5326, 0.7982], ["O", 0.7877, 0.381, 0.7921], ["O", 0.948, 0.5716, 0.8536], ["O", 0.9894, 0.2096, 0.6873], ["Sc", 0.6288, 0.6673, 0.8286], ["Sc", 0.2934, 0.2132, 0.7227], ["Sc", 0.3164, 0.6608, 0.7225], ["O", 0.0086, 0.3589, 0.8572], ["O", 0.4804, 0.6511, 0.8567], ["Sc", 0.4427, 0.5065, 0.7717], ["O", 0.6298, 0.7008, 0.7487], ["Sc", 0.6333, 0.3698, 0.8227], ["O", 0.0625, 0.5784, 0.8013], ["O", 0.2623, 0.712, 0.8971], ["O", 0.6898, 0.4084, 0.91], ["Sc", 0.9662, 0.5452, 0.7639], ["O", 0.9525, 0.2457, 0.7985], ["O", 0.1825, 0.5381, 0.6904], ["O", 0.4906, 0.6718, 0.7981], ["O", 0.9977, 0.507, 0.9614], ["O", 0.7925, 0.0295, 0.7625], ["O", 0.1803, 0.8451, 0.639], ["Sc", 0.9903, 0.3809, 0.7006], ["O", 0.4448, 0.8454, 0.749], ["Sc", 0.7568, 0.1924, 0.7743], ["O", 0.4785, 0.3772, 0.74], ["Sc", 0.8347, 0.3658, 0.9341], ["O", 0.1672, 0.8393, 0.9583], ["Sc", 0.1617, 0.6786, 0.6622], ["O", 0.28, 0.3445, 0.7922], ["O", 0.1533, 0.6869, 0.7439], ["Sc", 0.6236, 0.6374, 0.7081], ["Sc", 0.1181, 0.3288, 0.7658], ["O", 0.8329, 0.7534, 0.8523], ["O", 0.9735, 0.5538, 0.9101], ["O", 0.7114, 0.2567, 0.8428], ["O", 0.8259, 0.6658, 0.6383], ["Sc", 0.6454, 0.167, 0.6691], ["Sc", 0.1498, 0.6729, 0.9382], ["O", 0.6602, 0.3376, 0.6408], ["Sc", 0.1403, 0.181, 0.6638], ["O", 0.9903, 0.515, 0.6402], ["Sc", 0.5389, 0.3608, 0.9391], ["O", 0.9629, 0.365, 0.7441], ["O", 0.6873, 0.3494, 0.963], ["O", 0.6865, 0.8669, 0.9603], ["O", 0.2984, 0.9943, 0.7453], ["O", 0.1647, 0.4179, 0.9032], ["O", 0.1789, 0.0461, 0.6918], ["O", 0.2881, 0.8926, 0.8128], ["O", 0.3227, 0.1732, 0.6401], ["O", 0.9946, 0.0681, 0.9032], ["Sc", 0.8043, 0.5735, 0.8839], ["O", 0.6238, 0.189, 0.7445], ["Sc", 0.0727, 0.2485, 0.8775], ["Sc", 0.8319, 0.0534, 0.9354], ["Sc", 0.845, 0.8938, 0.8809], ["O", 0.8571, 0.0527, 0.8522], ["O", 0.1763, 0.345, 0.6394]]}, "structure_after_r2scan": {"lattice_angstrom": [[9.567, 5.524, 0.0], [-9.567, 5.524, 0.0], [0.0, 0.0, 46.768]], "sites_fractional": [["Ga", 0.9964, 0.5001, 0.6012], ["Ga", 0.1638, 0.8316, 0.5999], ["Ga", 0.0006, 0.0006, 0.5992], ["Ga", 0.1684, 0.3345, 0.6003], ["Ga", 0.3287, 0.6644, 0.6006], ["Ga", 0.3291, 0.1644, 0.6004], ["Ga", 0.4966, 0.4996, 0.6006], ["Ga", 0.6627, 0.8312, 0.6014], ["Ga", 0.4941, 0.9975, 0.6024], ["Ga", 0.6626, 0.3319, 0.6011], ["Ga", 0.8287, 0.6624, 0.5994], ["Ga", 0.8329, 0.1655, 0.5924], ["N", 0.1625, 0.6645, 0.5861], ["N", 0.3314, 0.9995, 0.5863], ["N", 0.1652, 0.1669, 0.5858], ["N", 0.3321, 0.5005, 0.5858], ["N", 0.4973, 0.8336, 0.5876], ["N", 0.4971, 0.3315, 0.5867], ["N", 0.6628, 0.6652, 0.5862], ["N", 0.8317, 0.9981, 0.5856], ["N", 0.6637, 0.1647, 0.587], ["N", 0.8289, 0.4959, 0.5862], ["N", 0.9967, 0.8314, 0.5862], ["N", 0.0001, 0.3348, 0.5865], ["Ga", 0.1665, 0.6666, 0.5448], ["Ga", 0.3331, 0.0, 0.5449], ["Ga", 0.1671, 0.167, 0.5445], ["Ga", 0.3338, 0.5006, 0.5447], ["Ga", 0.4994, 0.8333, 0.5455], ["Ga", 0.4993, 0.3334, 0.5451], ["Ga", 0.6657, 0.6661, 0.5449], ["Ga", 0.8331, 0.9976, 0.5437], ["Ga", 0.6638, 0.1663, 0.5443], ["Ga", 0.8328, 0.4995, 0.5448], ["Ga", 0.9999, 0.8327, 0.5446], ["Ga", 0.0024, 0.336, 0.5441], ["N", 0.0, 0.5, 0.5307], ["N", 0.1667, 0.8333, 0.5307], ["N", 0.0, 0.0, 0.5307], ["N", 0.1667, 0.3333, 0.5307], ["N", 0.3333, 0.6667, 0.5307], ["N", 0.3333, 0.1667, 0.5307], ["N", 0.5, 0.5, 0.5307], ["N", 0.6667, 0.8333, 0.5307], ["N", 0.5, 0.0, 0.5307], ["N", 0.6667, 0.3333, 0.5307], ["N", 0.8333, 0.6667, 0.5307], ["N", 0.8333, 0.1667, 0.5307], ["Ga", 0.0, 0.5, 0.4889], ["Ga", 0.1667, 0.8333, 0.4889], ["Ga", 0.0, 0.0, 0.4889], ["Ga", 0.1667, 0.3333, 0.4889], ["Ga", 0.3333, 0.6667, 0.4889], ["Ga", 0.3333, 0.1667, 0.4889], ["Ga", 0.5, 0.5, 0.4889], ["Ga", 0.6667, 0.8333, 0.4889], ["Ga", 0.5, 0.0, 0.4889], ["Ga", 0.6667, 0.3333, 0.4889], ["Ga", 0.8333, 0.6667, 0.4889], ["Ga", 0.8333, 0.1667, 0.4889], ["N", 0.1667, 0.6667, 0.4752], ["N", 0.3333, 1.0, 0.4752], ["N", 0.1667, 0.1667, 0.4752], ["N", 0.3333, 0.5, 0.4752], ["N", 0.5, 0.8333, 0.4752], ["N", 0.5, 0.3333, 0.4752], ["N", 0.6667, 0.6667, 0.4752], ["N", 0.8333, 1.0, 0.4752], ["N", 0.6667, 0.1667, 0.4752], ["N", 0.8333, 0.5, 0.4752], ["N", 0.0, 0.8333, 0.4752], ["N", 1.0, 0.3333, 0.4752], ["Ga", 0.1667, 0.6667, 0.4333], ["Ga", 0.3333, 1.0, 0.4333], ["Ga", 0.1667, 0.1667, 0.4333], ["Ga", 0.3333, 0.5, 0.4333], ["Ga", 0.5, 0.8333, 0.4333], ["Ga", 0.5, 0.3333, 0.4333], ["Ga", 0.6667, 0.6667, 0.4333], ["Ga", 0.8333, 1.0, 0.4333], ["Ga", 0.6667, 0.1667, 0.4333], ["Ga", 0.8333, 0.5, 0.4333], ["Ga", 0.0, 0.8333, 0.4333], ["Ga", 1.0, 0.3333, 0.4333], ["N", 0.0, 0.5, 0.4196], ["N", 0.1667, 0.8333, 0.4196], ["N", 0.0, 0.0, 0.4196], ["N", 0.1667, 0.3333, 0.4196], ["N", 0.3333, 0.6667, 0.4196], ["N", 0.3333, 0.1667, 0.4196], ["N", 0.5, 0.5, 0.4196], ["N", 0.6667, 0.8333, 0.4196], ["N", 0.5, 0.0, 0.4196], ["N", 0.6667, 0.3333, 0.4196], ["N", 0.8333, 0.6667, 0.4196], ["N", 0.8333, 0.1667, 0.4196], ["Ga", 0.0, 0.5, 0.3778], ["Ga", 0.1667, 0.8333, 0.3778], ["Ga", 0.0, 0.0, 0.3778], ["Ga", 0.1667, 0.3333, 0.3778], ["Ga", 0.3333, 0.6667, 0.3778], ["Ga", 0.3333, 0.1667, 0.3778], ["Ga", 0.5, 0.5, 0.3778], ["Ga", 0.6667, 0.8333, 0.3778], ["Ga", 0.5, 0.0, 0.3778], ["Ga", 0.6667, 0.3333, 0.3778], ["Ga", 0.8333, 0.6667, 0.3778], ["Ga", 0.8333, 0.1667, 0.3778], ["N", 0.1667, 0.6667, 0.3641], ["N", 0.3333, 1.0, 0.3641], ["N", 0.1667, 0.1667, 0.3641], ["N", 0.3333, 0.5, 0.3641], ["N", 0.5, 0.8333, 0.3641], ["N", 0.5, 0.3333, 0.3641], ["N", 0.6667, 0.6667, 0.3641], ["N", 0.8333, 1.0, 0.3641], ["N", 0.6667, 0.1667, 0.3641], ["N", 0.8333, 0.5, 0.3641], ["N", 0.0, 0.8333, 0.3641], ["N", 1.0, 0.3333, 0.3641], ["H", 0.3333, 1.0, 0.3423], ["H", 0.1667, 0.1667, 0.3423], ["H", 0.3333, 0.5, 0.3423], ["H", 0.5, 0.8333, 0.3423], ["H", 0.6667, 0.6667, 0.3423], ["H", 0.6667, 0.1667, 0.3423], ["H", 0.8333, 0.5, 0.3423], ["H", 0.0, 0.8333, 0.3423], ["H", 1.0, 0.3333, 0.3423], ["Ga", 0.0034, 0.4978, 0.9994], ["Ga", 0.1677, 0.8316, 0.9969], ["Ga", 0.9971, 0.0027, 0.9993], ["Ga", 0.171, 0.3273, 0.9988], ["Ga", 0.3275, 0.6585, 0.9971], ["Ga", 0.3435, 0.1696, 0.9998], ["Ga", 0.5057, 0.502, 0.9985], ["Ga", 0.673, 0.84, 0.9984], ["Ga", 0.5011, 0.9992, 0.0063], ["Ga", 0.67, 0.3333, 0.0009], ["Ga", 0.8362, 0.6664, 0.007], ["Ga", 0.8368, 0.1697, 0.999], ["N", 0.1683, 0.6676, 0.0132], ["N", 0.3327, 0.9969, 0.0137], ["N", 0.1713, 0.1617, 0.0137], ["N", 0.3377, 0.4993, 0.0127], ["N", 0.4984, 0.8286, 0.0119], ["N", 0.5057, 0.338, 0.0142], ["N", 0.6698, 0.6708, 0.0134], ["N", 0.8333, 0.003, 0.0144], ["N", 0.6684, 0.1659, 0.0146], ["N", 0.8373, 0.5002, 0.0147], ["N", 0.0032, 0.8361, 0.0128], ["N", 0.0058, 0.3326, 0.0134], ["Ga", 0.1671, 0.6669, 0.0546], ["Ga", 0.3315, 0.9996, 0.0557], ["Ga", 0.1673, 0.1665, 0.055], ["Ga", 0.3334, 0.4995, 0.0545], ["Ga", 0.4991, 0.8304, 0.0552], ["Ga", 0.5002, 0.3343, 0.0554], ["Ga", 0.6651, 0.6669, 0.0557], ["Ga", 0.8335, 0.0009, 0.0553], ["Ga", 0.6685, 0.1676, 0.0562], ["Ga", 0.8344, 0.4988, 0.0564], ["Ga", 0.0026, 0.836, 0.0554], ["Ga", 0.0014, 0.3331, 0.0549], ["N", 0.0, 0.5, 0.0692], ["N", 0.1667, 0.8333, 0.0692], ["N", 0.0, 0.0, 0.0692], ["N", 0.1667, 0.3333, 0.0692], ["N", 0.3333, 0.6667, 0.0692], ["N", 0.3333, 0.1667, 0.0692], ["N", 0.5, 0.5, 0.0692], ["N", 0.6667, 0.8333, 0.0692], ["N", 0.5, 0.0, 0.0692], ["N", 0.6667, 0.3333, 0.0692], ["N", 0.8333, 0.6667, 0.0692], ["N", 0.8333, 0.1667, 0.0692], ["Ga", 0.0, 0.5, 0.1111], ["Ga", 0.1667, 0.8333, 0.1111], ["Ga", 0.0, 0.0, 0.1111], ["Ga", 0.1667, 0.3333, 0.1111], ["Ga", 0.3333, 0.6667, 0.1111], ["Ga", 0.3333, 0.1667, 0.1111], ["Ga", 0.5, 0.5, 0.1111], ["Ga", 0.6667, 0.8333, 0.1111], ["Ga", 0.5, 0.0, 0.1111], ["Ga", 0.6667, 0.3333, 0.1111], ["Ga", 0.8333, 0.6667, 0.1111], ["Ga", 0.8333, 0.1667, 0.1111], ["N", 0.1667, 0.6667, 0.1248], ["N", 0.3333, 1.0, 0.1248], ["N", 0.1667, 0.1667, 0.1248], ["N", 0.3333, 0.5, 0.1248], ["N", 0.5, 0.8333, 0.1248], ["N", 0.5, 0.3333, 0.1248], ["N", 0.6667, 0.6667, 0.1248], ["N", 0.8333, 1.0, 0.1248], ["N", 0.6667, 0.1667, 0.1248], ["N", 0.8333, 0.5, 0.1248], ["N", 0.0, 0.8333, 0.1248], ["N", 1.0, 0.3333, 0.1248], ["Ga", 0.1667, 0.6667, 0.1666], ["Ga", 0.3333, 1.0, 0.1666], ["Ga", 0.1667, 0.1667, 0.1666], ["Ga", 0.3333, 0.5, 0.1666], ["Ga", 0.5, 0.8333, 0.1666], ["Ga", 0.5, 0.3333, 0.1666], ["Ga", 0.6667, 0.6667, 0.1666], ["Ga", 0.8333, 1.0, 0.1666], ["Ga", 0.6667, 0.1667, 0.1666], ["Ga", 0.8333, 0.5, 0.1666], ["Ga", 0.0, 0.8333, 0.1666], ["Ga", 1.0, 0.3333, 0.1666], ["N", 0.0, 0.5, 0.1803], ["N", 0.1667, 0.8333, 0.1803], ["N", 0.0, 0.0, 0.1803], ["N", 0.1667, 0.3333, 0.1803], ["N", 0.3333, 0.6667, 0.1803], ["N", 0.3333, 0.1667, 0.1803], ["N", 0.5, 0.5, 0.1803], ["N", 0.6667, 0.8333, 0.1803], ["N", 0.5, 0.0, 0.1803], ["N", 0.6667, 0.3333, 0.1803], ["N", 0.8333, 0.6667, 0.1803], ["N", 0.8333, 0.1667, 0.1803], ["Ga", 0.0, 0.5, 0.2221], ["Ga", 0.1667, 0.8333, 0.2221], ["Ga", 0.0, 0.0, 0.2221], ["Ga", 0.1667, 0.3333, 0.2221], ["Ga", 0.3333, 0.6667, 0.2221], ["Ga", 0.3333, 0.1667, 0.2221], ["Ga", 0.5, 0.5, 0.2221], ["Ga", 0.6667, 0.8333, 0.2221], ["Ga", 0.5, 0.0, 0.2221], ["Ga", 0.6667, 0.3333, 0.2221], ["Ga", 0.8333, 0.6667, 0.2221], ["Ga", 0.8333, 0.1667, 0.2221], ["N", 0.1667, 0.6667, 0.2358], ["N", 0.3333, 1.0, 0.2358], ["N", 0.1667, 0.1667, 0.2358], ["N", 0.3333, 0.5, 0.2358], ["N", 0.5, 0.8333, 0.2358], ["N", 0.5, 0.3333, 0.2358], ["N", 0.6667, 0.6667, 0.2358], ["N", 0.8333, 1.0, 0.2358], ["N", 0.6667, 0.1667, 0.2358], ["N", 0.8333, 0.5, 0.2358], ["N", 0.0, 0.8333, 0.2358], ["N", 1.0, 0.3333, 0.2358], ["H", 0.3333, 1.0, 0.2576], ["H", 0.1667, 0.1667, 0.2576], ["H", 0.3333, 0.5, 0.2576], ["H", 0.5, 0.8333, 0.2576], ["H", 0.6667, 0.6667, 0.2576], ["H", 0.6667, 0.1667, 0.2576], ["H", 0.8333, 0.5, 0.2576], ["H", 0.0, 0.8333, 0.2576], ["H", 1.0, 0.3333, 0.2576], ["Sc", 0.4195, 0.4373, 0.8758], ["O", 0.2734, 0.4779, 0.7495], ["Sc", 0.3259, 0.503, 0.6635], ["Sc", 0.2526, 0.1774, 0.8205], ["O", 0.5836, 0.9895, 0.798], ["O", 0.7891, 0.3286, 0.6901], ["Sc", 0.482, 0.3319, 0.6623], ["Sc", 0.6314, 0.3384, 0.725], ["Sc", 0.8915, 0.0125, 0.8094], ["O", 0.0953, 0.155, 0.74], ["O", 0.5201, 0.9461, 0.8636], ["O", 0.6822, 0.8745, 0.9023], ["O", 0.4928, 0.0228, 0.6411], ["O", 0.2866, 0.8384, 0.6929], ["Sc", 0.8406, 0.83, 0.6558], ["O", 0.981, 0.016, 0.9609], ["Sc", 0.4608, 0.7571, 0.8839], ["O", 0.3688, 0.3228, 0.9143], ["O", 0.3123, 0.3134, 0.6865], ["O", 0.5366, 0.5177, 0.9592], ["O", 0.4813, 0.1564, 0.6917], ["O", 0.4526, 0.6262, 0.6966], ["O", 0.3048, 0.6427, 0.6392], ["O", 0.4651, 0.6003, 0.9096], ["O", 0.4366, 0.1739, 0.822], ["O", 0.2477, 0.2689, 0.8576], ["Sc", 0.7614, 0.6479, 0.7704], ["O", 0.7818, 0.5176, 0.7427], ["Sc", 0.3008, 0.4652, 0.9342], ["O", 0.9882, 0.6331, 0.688], ["O", 0.0008, 0.002, 0.6386], ["Sc", 0.4607, 0.0013, 0.827], ["O", 0.7919, 0.6999, 0.9085], ["Sc", 0.5908, 0.8185, 0.7764], ["O", 0.6394, 0.4701, 0.6893], ["Sc", 0.0854, 0.5226, 0.8791], ["Sc", 0.6422, 0.7017, 0.931], ["O", 0.4771, 0.4832, 0.6397], ["Sc", 0.8229, 0.5023, 0.6643], ["O", 0.8294, 0.1868, 0.9054], ["Sc", 0.4676, 0.9897, 0.7228], ["O", 0.5971, 0.46, 0.8562], ["O", 0.3841, 0.1726, 0.9617], ["Nd", 0.8411, 0.0203, 0.7169], ["O", 0.8258, 0.178, 0.9606], ["Nd", 0.0249, 0.7532, 0.8214], ["O", 0.0648, 0.005, 0.818], ["O", 0.8154, 0.8096, 0.6993], ["O", 0.9718, 0.7311, 0.7736], ["Nd", 0.0765, 0.8137, 0.7189], ["O", 0.2947, 0.6251, 0.9584], ["O", 0.6917, 0.8444, 0.6394], ["Sc", 0.2672, 0.8106, 0.7711], ["Nd", 0.1829, 0.1093, 0.936], ["Sc", 0.7241, 0.1004, 0.869], ["O", 0.7557, 0.8035, 0.8], ["Sc", 0.9241, 0.3808, 0.8223], ["O", 0.6401, 0.0161, 0.6992], ["Sc", 0.3097, 0.9919, 0.664], ["O", 0.1989, 0.3045, 0.9613], ["O", 0.6251, 0.504, 0.7983], ["O", 0.7764, 0.3539, 0.7917], ["O", 0.9403, 0.5498, 0.8525], ["O", 0.9801, 0.1936, 0.6859], ["Sc", 0.62, 0.6413, 0.8279], ["Sc", 0.2765, 0.1898, 0.7225], ["Sc", 0.3047, 0.6316, 0.7232], ["O", 0.0202, 0.3493, 0.8547], ["O", 0.4723, 0.6274, 0.8562], ["Sc", 0.4299, 0.4732, 0.7714], ["O", 0.6159, 0.6696, 0.7485], ["Sc", 0.625, 0.3428, 0.823], ["O", 0.0509, 0.5555, 0.7997], ["O", 0.2571, 0.6911, 0.8972], ["O", 0.6844, 0.3817, 0.9092], ["Sc", 0.9525, 0.5161, 0.7626], ["O", 0.9395, 0.2178, 0.798], ["O", 0.1753, 0.52, 0.6897], ["O", 0.4794, 0.6417, 0.7977], ["O", 0.9943, 0.496, 0.961], ["O", 0.778, 0.0021, 0.7632], ["O", 0.1762, 0.8331, 0.6389], ["Sc", 0.9814, 0.3639, 0.6998], ["O", 0.4314, 0.8152, 0.7488], ["Sc", 0.737, 0.1607, 0.7752], ["O", 0.4607, 0.344, 0.7404], ["Sc", 0.8323, 0.3494, 0.9333], ["O", 0.1643, 0.8283, 0.9579], ["Sc", 0.1558, 0.6659, 0.6626], ["O", 0.2659, 0.3095, 0.7913], ["O", 0.1422, 0.6594, 0.743], ["Sc", 0.6228, 0.629, 0.7072], ["Sc", 0.103, 0.3009, 0.7659], ["O", 0.8285, 0.7307, 0.8517], ["O", 0.9682, 0.5348, 0.9092], ["O", 0.712, 0.2363, 0.8427], ["O", 0.823, 0.658, 0.6387], ["Sc", 0.6399, 0.1475, 0.6702], ["Sc", 0.144, 0.6599, 0.9374], ["O", 0.6541, 0.3267, 0.6408], ["Sc", 0.1339, 0.1687, 0.6637], ["O", 0.984, 0.5042, 0.6401], ["Sc", 0.5375, 0.3463, 0.9387], ["O", 0.9545, 0.3398, 0.743], ["O", 0.6863, 0.3384, 0.9628], ["O", 0.687, 0.8557, 0.9597], ["O", 0.2863, 0.9638, 0.746], ["O", 0.1591, 0.3987, 0.9028], ["O", 0.1701, 0.0271, 0.6917], ["O", 0.2679, 0.8631, 0.8133], ["O", 0.3181, 0.1606, 0.6401], ["O", 0.9953, 0.0457, 0.9025], ["Sc", 0.7967, 0.5506, 0.8825], ["O", 0.6102, 0.163, 0.7448], ["Sc", 0.0646, 0.2294, 0.8771], ["Sc", 0.8326, 0.0384, 0.9347], ["Sc", 0.8425, 0.8729, 0.8802], ["O", 0.8475, 0.0284, 0.8517], ["O", 0.1725, 0.3322, 0.639]]}, "definitions": "The barrier for holes is the channel's valence edge less the insulator's, and that for electrons is the insulator's conduction edge less the channel's. By our own rule, the glass's valence edge passes over one filled level for every 20 anions, which in oxides usually puts it 0.2 to 0.7 eV under the highest, and with nitrogen can put it further. Its conduction edge passes over up to as many empty levels that are spread over fewer than ten atoms.", "run_times": ["r²SCAN and HSE06 on the channel's crystal in our DFT code (4 atoms): 11 s on 16 vCPUs (Intel Xeon).", "melt, quench and vibrations of the glass with PET-MAD, 6 runs (105 atoms): 1,794 to 2,549 s each on 4 vCPUs (AMD EPYC).", "r²SCAN relaxation of the glass in our DFT code, 6 runs (105 atoms): 248 to 727 s each on 16 vCPUs (Intel Xeon).", "levels of the glass in our DFT code, once with HSE06 and twice with dielectric-dependent PBE0, 6 runs (105 atoms): 400 to 951 s each on 16 vCPUs (Intel Xeon).", "melt and quench of the insulator on the channel with PET-MAD, 10 runs (287 atoms): 854 to 2,397 s each on 16 vCPUs (AMD EPYC, Intel Xeon).", "r²SCAN relaxation of the stack in our DFT code, 10 runs (377 atoms): 434 to 1,549 s each on 16 vCPUs (Intel Xeon)."]}